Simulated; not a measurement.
{"subject": "A step of wet etching: the Si–C bond of Si(OH)₂F–CH₃, attacked in water by HO₂⁻, as an oxidant, with 3 further water molecules", "context": "The cluster is a free molecule that stands for one site of a low-k organosilicate, with no lattice to hold it. The etchant is met in the SC-1 clean. Clusters and etchants are crossed systematically, so this needn't be a workable etch, and one step's rate isn't a film's etch rate.", "cluster_smiles": "O[Si:1](O)(F)[CH3:2]", "etchant_smiles": "[O-:3][OH:4]", "numbered_atoms": "1 is the centre, 2 leaves it, and 3 or an atom like it attacks, and parts from 4. Protons on N, O, S and halogens are free to move, so the names are of the starting forms.", "total_charge": -1, "method": {"search": "A learned potential (OrbMol-v2), with a correction for the solvent that we fitted to DFT, searched at random for the complexes, intermediates and saddles, with protons passing directly or by way of the other molecules. It kept only paths on which the named etchant breaks the named bond, though a water may bind the centre too, and which leave the cluster's other bonds whole. So an attack by another of the molecules, on another bond or on a capping group may be faster. Most of that search ran on a quicker network that we taught to copy the potential, which then refined the lowest. All structures are closed shells, so no path by way of radicals, or of the solid's own electrons and holes, was searched.", "structures_and_vibrations": "B3LYP-D4 in PySCF, in a C-PCM continuum of water with SMD's radii (but at least 2 Å for metals), then converged the lowest candidates, followed each saddle downhill to both its ends by relaxations in short steps, and gave the vibrations, by differences of its forces. Its basis is def2-SVP on H to F, and def2-TZVP on heavier atoms without the main groups' f functions, with diffuse functions on N, chalcogens and halogens. Every structure, vibration and energy here is from DFT or beyond. ", "energies": "Final energies are single points by PySCF, in the def2-TZVPD basis with density fitting, in SMD's continuum of water at 25 °C, with SMD18's radii for Br and I and at least 2 Å for each metal. Elements past Kr have def2's scalar-relativistic core potentials, and there is no other relativity, no spin–orbit coupling and no counterpoise correction. The second continuum is C-PCM, with 1.2 times the van der Waals radii (1.32 Å for H, and at least 2.4 Å for metals) and no surface tensions. The values in a vacuum are on the same structures. There most ions with two or more negative charges don't bind their last electrons, which only the basis holds in. CCSD(T) is a composite estimate of its basis limit in a vacuum, with ωB97M-V's solvation energy added: Hartree–Fock in quadruple zeta, MP2's correlation extrapolated from triple and quadruple zeta (both by PySCF), and Psi4's DLPNO-CCSD(T) less its local MP2 in triple zeta, with its normal cut-offs, but for a tight one on pairs and looser ones on triples. The bases are jun-cc-pV(n+d)Z for H, B to F and Al to Cl, cc-pwCVnZ for the d block, and aug-cc-pwCVnZ less its highest diffuse shell for the heavier p block, with core potentials from Cu on. The d block's outer cores and the heavier p block's d shells are correlated, and other cores are frozen. On 14 small reactions of ours, the local approximation was 0.014 eV (0.6% of their mean size) from canonical CCSD(T) on average, and at most 0.04 eV (3%), and bound every complex a little too weakly.", "charges_and_bond_orders": "Charges, Wiberg's bond orders (both in intrinsic atomic orbitals) and frontier levels are ωB97M-V's in SMD. Atoms are numbered by their lines in that point's own structure, and angles are in degrees.", "free_energies": "A free energy adds to each method's energy the zero-point and thermal terms of a rigid rotor and harmonic oscillator, with Grimme's free-rotor entropy for soft modes, at 1 mol/L. Each state is the lowest arrangement that was found for it, with no symmetry number or entropy of conformers, so values are for one bond. Changes of conformer and of hydrogen bonds, the moves of protons away from an intermediate's centre or within the reactants' and products' complexes, and a metal's uptake of water are all taken to be fast.", "barriers_and_rates": "The barrier is the largest rise in free energy along the path, from the separate reactants, their complex, or any intermediate that is reached before that rise's top. B3LYP-D4, with estimated thermal terms, judges which minima off the path are so reached. But where such a minimum seemed deep enough to raise the barrier, and its way in lay within about 30 kJ/mol of that top, ωB97M-V at 25 °C settles it for all methods. Every method's barrier is along the path that is lowest by ωB97M-V, which needn't be its own lowest. Rates are Eyring's, with no tunnelling or recrossing. The continuum is that of pure water at 25 °C at every temperature, which is a rough stand-in for a hot or concentrated bath, and its own entropy is counted in the energy. Bringing molecules together costs a gas's entropy here, so a barrier from the separate reactants probably grows too fast with temperature, by roughly 15 kJ/mol in 100 K, and these rates give no reliable activation energy."}, "known_errors": "These calculations missed their check against measurements, in every method. On 31 measured rates of molecules in water, ωB97M-V's barriers are 13 kJ/mol (17%) off on average, which is over a hundredfold in rate. It orders 49 of 53 clearly different pairs of molecules' rates rightly, but its differences are about as far off as the measured ones are large. Against 19 etch rates of Si, Ge and their compounds, each taken as one site's barrier, it's 27 kJ/mol (30%) off, and orders only 16 of 21 clear pairs rightly, so it doesn't predict selectivities. Its 22 activation energies are 30 kJ/mol (51%) too low on average. No molecule tested an oxidation, fluoride's attack on Si, or any bond of Si or Ge but Si–O, and nothing tested HfO₂, ZrO₂, a low-k film or any III–V compound but AlN. In our oxidations by peroxides, ωB97M-V is on average 14 kJ/mol (about 12% of the barrier) above CCSD(T) at 100 highest saddles whose O–O is over 1.7 Å, by up to 49, but on average level with it at 292 shorter ones. So a barrier with a long O–O is probably too high, and its choice between two mechanisms with unlike O–O lengths is unreliable. The products' complex is the lowest oxidised form that was found, which may lie further steps beyond the last saddle. In our own tests, three new searches in place of the one, with an earlier and less thorough way of following them up, moved 102 barriers by 4 kJ/mol (6%) on average, 13 of them by over 10, and by at most 26. Converging and vibrating the structures again in a triple-zeta basis on every atom moved 21 smaller cases' barriers by 1.2 kJ/mol (1.4%) on average, and by at most 4. The forces leave out the grid's response. Adding it, on a finer grid, moved 34 structures' free energies by 0.3 kJ/mol on average (0.4% of a typical barrier), and by at most 3.", "separate_reactants": {"about": "The zero of every level is the cluster alone at 1 mol/L, and the etchant together with its waters at 1 mol/L, each in the continuum. The etchant's waters are arranged as in a further search, for forms with fewer hydrogen bonds, whose softer vibrations lower the free energy. ", "cluster": {"centre": "Si2", "centre's_charge": 1.91, "centre's_neighbours": [{"atoms": "Si2–C1", "group": "CH₃, which leaves", "length_ang": 1.829, "bond_order": 0.83, "charge": -0.95}, {"atoms": "Si2–O3", "group": "OH", "length_ang": 1.637, "bond_order": 0.77, "charge": -0.91, "hydrogen_bonds_accepted": 0, "angle_from_the_leaving_atom": 110}, {"atoms": "Si2–O4", "group": "OH", "length_ang": 1.637, "bond_order": 0.77, "charge": -0.91, "hydrogen_bonds_accepted": 0, "angle_from_the_leaving_atom": 110}, {"atoms": "Si2–F5", "group": "F", "length_ang": 1.627, "bond_order": 0.61, "charge": -0.6, "hydrogen_bonds_accepted": 0, "angle_from_the_leaving_atom": 110}], "highest_filled_eV": -11.756, "lowest_empty_eV": 0.713}, "etchant_with_its_waters": {"molecules": "HO₂⁻ + 3 H₂O", "highest_filled_eV": -8.871, "imaginary_modes_counted_as_real_per_cm": ["54i"]}}, "mechanism": "oxidation in several steps", "lowest_path_found": [{"point": "the reactants' complex", "molecules": "SiCH₄O₂F⁻ + H₂O₂ + 3 H₂O", "free_energy_at_25_C_kJ_per_mol": {"ωB97M-V": -2.5, "PBE0-D3(BJ)": -7.1, "r²SCAN-D4": -9.6, "LC-ωPBE-D3(BJ)": 0.4, "CCSD(T)": -2.3, "ωB97M-V in C-PCM": -10.8}, "energy_without_thermal_terms_by_ωB97M-V_kJ_per_mol": -77.9, "centre": "Si2", "centre's_charge": 1.84, "centre's_neighbours": [{"atoms": "Si2–C5", "group": "CH₃, which leaves", "length_ang": 1.848, "bond_order": 0.79, "charge": -0.95}, {"atoms": "Si2–O1", "group": "O", "length_ang": 1.596, "bond_order": 0.93, "charge": -1.04, "hydrogen_bonds_accepted": 3, "angle_from_the_leaving_atom": 117}, {"atoms": "Si2–O3", "group": "OH", "length_ang": 1.655, "bond_order": 0.74, "charge": -0.94, "hydrogen_bonds_accepted": 0, "angle_from_the_leaving_atom": 109}, {"atoms": "Si2–F4", "group": "F", "length_ang": 1.648, "bond_order": 0.57, "charge": -0.61, "hydrogen_bonds_accepted": 0, "angle_from_the_leaving_atom": 105}]}, {"point": "saddle 1", "what": "Between the two ends of its descents, Si2–O6 forms.", "unstable_mode_per_cm": "125i", "that_mode_mostly_changes": ["Si2–O6"], "free_energy_at_25_C_kJ_per_mol": {"ωB97M-V": 30.7, "PBE0-D3(BJ)": 32.9, "r²SCAN-D4": 24.6, "LC-ωPBE-D3(BJ)": 39.0, "CCSD(T)": 33.0, "ωB97M-V in C-PCM": 23.1}, "energy_without_thermal_terms_by_ωB97M-V_kJ_per_mol": -48.5, "centre": "Si2", "centre's_charge": 1.85, "centre's_neighbours": [{"atoms": "Si2–C5", "group": "CH₃, which leaves", "length_ang": 1.858, "bond_order": 0.78, "charge": -0.94}, {"atoms": "Si2–O1", "group": "OH", "length_ang": 1.653, "bond_order": 0.75, "charge": -0.94, "hydrogen_bonds_accepted": 0, "angle_from_the_leaving_atom": 122}, {"atoms": "Si2–O3", "group": "OH", "length_ang": 1.655, "bond_order": 0.75, "charge": -0.93, "hydrogen_bonds_accepted": 0, "angle_from_the_leaving_atom": 117}, {"atoms": "Si2–F4", "group": "F", "length_ang": 1.67, "bond_order": 0.54, "charge": -0.64, "hydrogen_bonds_accepted": 0, "angle_from_the_leaving_atom": 100}, {"atoms": "Si2–O6", "group": "O(O)", "length_ang": 2.348, "bond_order": 0.21, "charge": -0.54, "hydrogen_bonds_accepted": 2, "angle_from_the_leaving_atom": 82}], "other_imaginary_modes_counted_as_real_per_cm": ["5i"]}, {"point": "intermediate 1", "what": "an adduct", "molecules": "SiCH₆O₄F⁻ + 3 H₂O", "free_energy_at_25_C_kJ_per_mol": {"ωB97M-V": 5.4, "PBE0-D3(BJ)": 13.2, "r²SCAN-D4": 3.8, "LC-ωPBE-D3(BJ)": 13.6, "CCSD(T)": 5.9, "ωB97M-V in C-PCM": -0.3}, "energy_without_thermal_terms_by_ωB97M-V_kJ_per_mol": -74.0, "centre": "Si2", "centre's_charge": 1.82, "centre's_neighbours": [{"atoms": "Si2–C5", "group": "CH₃, which leaves", "length_ang": 1.877, "bond_order": 0.75, "charge": -0.93}, {"atoms": "Si2–O1", "group": "OH", "length_ang": 1.695, "bond_order": 0.67, "charge": -0.88, "hydrogen_bonds_accepted": 1, "angle_from_the_leaving_atom": 120}, {"atoms": "Si2–O3", "group": "OH", "length_ang": 1.683, "bond_order": 0.71, "charge": -0.92, "hydrogen_bonds_accepted": 0, "angle_from_the_leaving_atom": 122}, {"atoms": "Si2–F4", "group": "F", "length_ang": 1.732, "bond_order": 0.47, "charge": -0.67, "hydrogen_bonds_accepted": 0, "angle_from_the_leaving_atom": 92}, {"atoms": "Si2–O6", "group": "O(O)", "length_ang": 1.86, "bond_order": 0.45, "charge": -0.52, "hydrogen_bonds_accepted": 2, "angle_from_the_leaving_atom": 87}]}, {"point": "saddle 2", "what": "Between the two ends of its descents, C5–O6 forms, Si2–C5 breaks, O6–O7 breaks and H22 moves from O10 to O7.", "unstable_mode_per_cm": "555i", "that_mode_mostly_changes": ["O6–O7", "C5–O6"], "free_energy_at_25_C_kJ_per_mol": {"ωB97M-V": 125.1, "PBE0-D3(BJ)": 105.6, "r²SCAN-D4": 57.6, "LC-ωPBE-D3(BJ)": 158.5, "CCSD(T)": 102.1, "ωB97M-V in C-PCM": 122.0}, "energy_without_thermal_terms_by_ωB97M-V_kJ_per_mol": 45.0, "centre": "Si2", "centre's_charge": 1.87, "centre's_neighbours": [{"atoms": "Si2–C5", "group": "CH₃, which leaves", "length_ang": 2.102, "bond_order": 0.41, "charge": -0.75}, {"atoms": "Si2–O1", "group": "OH", "length_ang": 1.671, "bond_order": 0.71, "charge": -0.92, "hydrogen_bonds_accepted": 0, "angle_from_the_leaving_atom": 93}, {"atoms": "Si2–O3", "group": "OH", "length_ang": 1.665, "bond_order": 0.7, "charge": -0.92, "hydrogen_bonds_accepted": 1, "angle_from_the_leaving_atom": 93}, {"atoms": "Si2–F4", "group": "F", "length_ang": 1.68, "bond_order": 0.53, "charge": -0.62, "hydrogen_bonds_accepted": 0, "angle_from_the_leaving_atom": 166}, {"atoms": "Si2–O6", "group": "O(O)", "length_ang": 1.661, "bond_order": 0.69, "charge": -0.58, "hydrogen_bonds_accepted": 0, "angle_from_the_leaving_atom": 69}], "other_changing_bonds": [{"atoms": "C5–O6", "length_ang": 2.169, "bond_order": 0.33}, {"atoms": "O6–O7", "length_ang": 1.833, "bond_order": 0.57}]}, {"point": "the products' complex", "molecules": "SiH₂O₃F⁻ + CH₄O + 3 H₂O", "free_energy_at_25_C_kJ_per_mol": {"ωB97M-V": -327.6, "PBE0-D3(BJ)": -326.8, "r²SCAN-D4": -330.5, "LC-ωPBE-D3(BJ)": -322.6, "CCSD(T)": -334.9, "ωB97M-V in C-PCM": -334.6}, "energy_without_thermal_terms_by_ωB97M-V_kJ_per_mol": -413.2, "centre": "Si2", "centre's_charge": 1.93, "centre's_neighbours": [{"atoms": "Si2–C5", "group": "CH₃(O), which leaves", "length_ang": 3.874, "bond_order": 0, "charge": -0.21}, {"atoms": "Si2–O1", "group": "OH", "length_ang": 1.636, "bond_order": 0.74, "charge": -0.96, "hydrogen_bonds_accepted": 0}, {"atoms": "Si2–O3", "group": "O", "length_ang": 1.577, "bond_order": 0.99, "charge": -1.1, "hydrogen_bonds_accepted": 2}, {"atoms": "Si2–F4", "group": "F", "length_ang": 1.635, "bond_order": 0.58, "charge": -0.61, "hydrogen_bonds_accepted": 0}, {"atoms": "Si2–O10", "group": "OH", "length_ang": 1.656, "bond_order": 0.71, "charge": -0.93, "hydrogen_bonds_accepted": 0}]}], "barrier": {"at_25_C_kJ_per_mol": {"ωB97M-V": 127.5, "PBE0-D3(BJ)": 112.7, "r²SCAN-D4": 67.2, "LC-ωPBE-D3(BJ)": 158.5, "CCSD(T)": 104.3, "ωB97M-V in C-PCM": 132.8}, "range_over_the_methods_kJ_per_mol": 91.3, "that_range_as_percent_of_ωB97M-V's_barrier": 72, "by_ωB97M-V_it_runs": "from the reactants' complex to saddle 2", "its_parts_by_ωB97M-V_kJ_per_mol": {"energy_in_a_vacuum": 141.8, "the_continuum": -19.0, "zero_point_energy": -2.3, "thermal_enthalpy": -3.1, "minus_T_times_entropy": 10.1}, "the_same_rise_by_the_structures'_B3LYP-D4_kJ_per_mol": 116.9}, "rates": [{"celsius": 25, "barrier_by_ωB97M-V_kJ_per_mol": 127.5, "log10_of_the_rate_per_second_with_1_mol_per_L_of_etchant": {"ωB97M-V": -9.5, "PBE0-D3(BJ)": -6.9, "r²SCAN-D4": 1.0, "LC-ωPBE-D3(BJ)": -15.0, "CCSD(T)": -5.5, "ωB97M-V in C-PCM": -10.5}, "log10_of_the_dilute_rate_constant_from_the_separate_reactants_by_ωB97M-V_L_per_mol_s": -9.1}, {"celsius": 80, "barrier_by_ωB97M-V_kJ_per_mol": 137.3, "log10_of_the_rate_per_second_with_1_mol_per_L_of_etchant": {"ωB97M-V": -7.4, "PBE0-D3(BJ)": -4.6, "r²SCAN-D4": 2.5, "LC-ωPBE-D3(BJ)": -12.4, "CCSD(T)": -4.0, "ωB97M-V in C-PCM": -7.0}}], "net_reaction": {"about": "That bond's reaction with the neutral reagent, between separate molecules in the continuum with no explicit water, each at 1 mol/L but for water, which is pure. The path's own products may differ from these, as by taking up water. Against eight measured equilibria, ωB97M-V's net reactions are 28 kJ/mol (109%) too favourable for the four in which HF replaces a borate's OH, and 6 (47%) off on average for the rest.", "smiles": "C[Si](O)(O)F + OO >> CO[Si](O)(O)F + O", "free_energy_at_25_C_kJ_per_mol": {"ωB97M-V": -320.6, "PBE0-D3(BJ)": -314.7, "r²SCAN-D4": -318.2, "LC-ωPBE-D3(BJ)": -319.3, "CCSD(T)": -331.5, "ωB97M-V in C-PCM": -322.8}, "energy_without_thermal_terms_by_ωB97M-V_kJ_per_mol": -339.1}, "other_saddles_or_held_points": {"about": "These are the structures' own B3LYP-D4 energies, with no thermal terms, above the reactants' complex. None is on the paths above.", "list": [{"between": ["the reactants' complex", "an adduct"], "is_a_saddle": true, "energy_kJ_per_mol": 68.5, "changing_bonds_ang": ["Si–O 2.47"]}]}, "starts_in_the_search": 7501, "series": ["Si–CH₃, with OH or F on the centre, in which what changes is the number of F groups on the centre", "Si(OH)₂F–CH₃ with each etchant"], "structures_ang": {"the separate cluster": ["C 1.199 0.832 0.061", "Si -0.300 -0.211 0.174", "O -0.021 -1.671 -0.510", "O -1.580 0.573 -0.477", "F -0.668 -0.489 1.735", "H 2.050 0.339 0.557", "H 1.465 1.008 -0.993", "H 1.029 1.806 0.545", "H -0.723 -2.337 -0.564", "H -2.451 0.149 -0.529"], "the reactants' complex": ["O -0.198 0.642 0.056", "Si 0.612 0.070 -1.195", "O -0.104 -1.286 -1.819", "F 2.091 -0.436 -0.675", "C 0.960 1.256 -2.568", "O -1.854 -2.046 0.203", "O -2.334 -0.742 0.604", "O 0.619 -0.010 2.489", "O -0.320 -2.549 2.333", "O -0.404 3.272 0.436", "H -1.536 -0.145 0.395", "H -0.732 -1.718 -1.195", "H 0.019 1.655 -2.981", "H 1.513 0.766 -3.386", "H 1.562 2.104 -2.206", "H -1.292 -2.321 0.987", "H 1.582 0.087 2.530", "H 0.363 0.277 1.561", "H 0.104 -1.655 2.437", "H 0.409 -3.154 2.128", "H -0.334 2.289 0.265", "H -0.724 3.643 -0.399"], "saddle 1": ["O -2.005 -1.333 0.440", "Si -1.987 0.282 0.088", "O -2.001 1.333 1.367", "F -3.624 0.382 -0.230", "C -1.304 0.923 -1.517", "O 0.295 -0.012 0.552", "O 0.482 -1.250 1.307", "O 2.032 -0.091 -1.439", "O 0.609 1.822 2.344", "O 2.225 -2.591 -0.371", "H -1.140 -1.634 0.803", "H -1.142 1.574 1.773", "H -0.991 0.089 -2.166", "H -2.066 1.509 -2.054", "H -0.427 1.564 -1.349", "H 1.118 -1.768 0.750", "H 1.338 -0.001 -0.716", "H 1.538 -0.030 -2.270", "H 1.000 2.613 1.944", "H 0.642 1.111 1.624", "H 3.100 -2.731 0.022", "H 2.310 -1.761 -0.902"], "intermediate 1": ["O 0.905 1.707 0.670", "Si 1.048 0.049 0.995", "O 2.414 -0.736 0.404", "F 1.908 0.383 2.461", "C -0.314 -0.857 1.914", "O 0.110 -0.305 -0.572", "O 0.798 0.066 -1.799", "O -0.442 -2.921 -1.116", "O -2.356 0.807 -0.903", "O -0.270 2.641 -1.594", "H 1.342 2.266 1.328", "H 2.332 -0.994 -0.525", "H 0.108 -1.763 2.381", "H -0.695 -0.222 2.730", "H -1.164 -1.162 1.288", "H 0.496 0.999 -1.926", "H -0.250 -1.979 -0.883", "H -0.660 -3.338 -0.270", "H -2.796 0.331 -1.623", "H -1.507 0.318 -0.755", "H -1.155 2.234 -1.493", "H 0.149 2.475 -0.714"], "saddle 2": ["O -1.262 1.031 2.573", "Si -0.592 0.368 1.192", "O 0.854 1.041 0.714", "F -1.588 1.295 0.207", "C 0.347 -1.179 2.262", "O -0.996 -1.113 0.559", "O -2.030 -1.122 -0.954", "O 0.789 2.056 -1.849", "O 2.290 -0.905 -0.862", "O 0.028 -0.511 -2.492", "H -0.971 0.655 3.415", "H 0.805 1.565 -0.123", "H 0.996 -1.856 1.700", "H 0.967 -0.468 2.837", "H -0.332 -1.722 2.928", "H -2.446 -0.254 -0.810", "H 0.467 1.183 -2.186", "H 0.077 2.681 -2.048", "H 1.570 -0.889 -1.528", "H 1.955 -0.287 -0.181", "H -0.145 -0.799 -3.400", "H -0.785 -0.771 -1.953"], "the products' complex": ["O 0.990 1.511 1.590", "Si 0.888 1.933 0.013", "O 0.975 0.778 -1.057", "F 2.152 2.959 -0.138", "C -2.282 -0.078 -0.944", "O -1.134 -0.733 -1.470", "O 0.046 -2.435 0.330", "O -0.349 -0.693 2.386", "O 2.472 -1.303 -0.410", "O -0.455 2.892 -0.123", "H 0.496 0.701 1.888", "H 0.972 -2.187 0.099", "H -2.162 0.151 0.130", "H -3.148 -0.746 -1.062", "H -2.490 0.864 -1.481", "H -0.481 -1.932 -0.339", "H -0.209 -1.384 1.684", "H 0.032 -1.069 3.193", "H 1.953 -0.490 -0.695", "H 2.869 -1.651 -1.223", "H -0.338 -0.127 -1.353", "H -0.795 3.039 -1.017"]}, "run_times": ["search by a learned potential (OrbMol-v2) plus a model of solvation, 3 runs (11 to 22 atoms): 79 to 1,035 s each on 16 vCPUs (AMD EPYC, Intel Xeon).", "convergence of saddles, with the descents to their ends, by B3LYP-D4 in C-PCM water, in PySCF, 6 runs (22 atoms): 45 to 685 s each on 8 vCPUs (AMD EPYC, Intel Xeon).", "relaxation of the lowest candidates by B3LYP-D4 in C-PCM water, in PySCF, 3 runs (22 atoms): 238 to 345 s each on 8 vCPUs (AMD EPYC).", "vibrations by B3LYP-D4 in C-PCM water, in PySCF, 5 runs (22 atoms): 347 to 584 s each on 16 vCPUs (AMD EPYC).", "search by a learned potential (OrbMol-v2) plus a model of solvation, 3 runs (3 to 10 atoms): 10 to 195 s each on 4 vCPUs (AMD EPYC).", "relaxation of the lowest candidates by B3LYP-D4 in C-PCM water, in PySCF, 5 runs (3 to 12 atoms): 17 to 139 s each on 4 vCPUs (AMD EPYC).", "vibrations by B3LYP-D4 in C-PCM water, in PySCF, 5 runs (3 to 12 atoms): 7 to 179 s each on 4 vCPUs (AMD EPYC, Intel Xeon).", "def2-TZVPD single points in PySCF, in four functionals in SMD water, and in ωB97M-V also in C-PCM and a vacuum, 10 runs (3 to 22 atoms): 18 to 711 s each on 4 vCPUs (AMD EPYC, Intel Xeon)."]}